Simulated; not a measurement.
{"property": "migration barrier of a dopant or an impurity", "host": "WSe2", "host_structure": "bulk 2H", "guest": "Zr", "defect": "interstitial Zr", "charge": 3, "unpaired_electrons": 1, "choice_of_charge": "A rough first look in r²SCAN tried the charges +4, +3, +2, +1 and 0. This one was taken as the lowest of those over part of the gap. It needn't be the stable one at a given Fermi level.", "definition": "The highest point of the lowest path that was found on which the guest can travel without end in at least one direction, counted from the defect's lowest form (a form is a relaxed local minimum), at a fixed charge and spin. As for diffusion in equilibrium, the path needn't pass through that form, though a guest that starts there has to get out of it first. The guest may take a host atom's site while that atom stays beside it (within 3.3 Å for the lowest form, unless the path has a lower one, and about 4.7 Å on the way, or 0.3 Å more in the larger cell). It leaves out the energy to form the defect, and any trapping at others.", "method": "Plane-wave PAW DFT in our DFT code, on the host's measured lattice (Schutte et al., 1987, doi:10.1016/0022-4596(87)90057-0), with the supercell fixed and all atoms free, but for one far atom in each layer, whose two coordinates along the layer were fixed to keep the layers in register. Forms were relaxed from many starts and joined by climbing-image elastic bands, in r²SCAN at 420 eV, in 72 sites with one mean-value k-point. The search then went on from its low forms and hops in 192 sites with one mean-value k-point. In all it took 83 relaxations and 43 bands in r²SCAN. r²SCAN's barrier is from single points on the deciding structures, at 520 eV with 2×2×2 k-points. HSE06's adds to each of those the change from r²SCAN to HSE06 in the 72-site cell, where both relaxed the forms and the bands. HSE06 had no search of its own. The number of unpaired electrons was held, and a path on which it changes could be lower. A charged cell has a uniform background, and no correction, which would nearly cancel in a barrier. There is no zero-point, thermal, spin–orbit or added dispersion term.", "known_errors": "Against measured barriers of interstitials, r²SCAN missed 13 in covalent semiconductors, mostly silicon, by 0.11 eV on average (at worst 0.75 too low); 5 of H, Li and He in TiO₂, SnO₂ and In₂O₃ by 0.42 eV on average (at worst 1.15 too low); and 10 loosely measured ones, most in nitrides, by 0.43 eV on average (at worst 1.15 too low). HSE06 did about as well. None was of a halogen or in HfO₂, ZrO₂ or Al₂O₃, and a measured barrier can include trapping or be along a harder direction. The search can miss a lower form or path. A second one, with other random starts and twice the effort, moved 3 of 97 barriers by over 0.1 eV. VASP, on the same structures, came within 0.02 eV of 18 r²SCAN barriers of closed-shell defects in hosts with a gap, on average, and 0.11 at worst.", "doubts": ["Some of these results are doubtful; see the notes after them."], "migration_barrier_eV": {"r2SCAN": null, "HSE06": null}, "why_null": {"r2SCAN": "In r²SCAN, at the saddle, holes have spread into the host's valence band, so the defect doesn't hold this charge there.", "HSE06": "In the smaller cell the highest point of its hop was an end that had to be held in place, so HSE06's change wasn't taken at a saddle. In r²SCAN, at the saddle, holes have spread into the host's valence band, so the defect doesn't hold this charge there."}, "path": {"about": "Structures and energies here are r²SCAN's as relaxed, before the final single points, and energies count from form A. A letter stands for all of a form's copies by symmetry, and a hop may be taken either way. Up to five of the lowest forms are listed, with those on the path. Other atoms than those named may lie well off their sites.", "forms": {"A": {"r2SCAN_energy_eV": 0.0, "is": "Zr between the sites. Nearest to the guest are 6 Se at 2.60 to 2.61 Å."}, "B": {"r2SCAN_energy_eV": 1.08, "is": "Zr between the sites. Nearest to the guest are 2 Se at 2.43 Å and 4 Se at 2.83 to 2.86 Å."}, "C": {"r2SCAN_energy_eV": 3.51, "is": "Zr 0.7 Å from a site of W, with a displaced W atom 2.5 Å from it. Nearest to the guest are 1 W at 2.46 Å, 2 Se at 2.47 Å, 2 W at 2.84 to 2.88 Å and 4 Se at 2.89 to 2.93 Å."}}, "hops": [{"hop": 1, "between": ["A", "B"], "largest_moves": "Zr by 1.6 Å", "r2SCAN_energies_along_it_eV": [0.0, 0.03, 0.49, 1.12, 1.08], "is_the_highest": true, "its_moments_or_occupations_change_on_the_way": true}], "a_sequence_of_hops_that_repeats": [1, 1], "at_the_highest_saddle": "Nearest to the guest are 2 Se at 2.42 to 2.45 Å, 2 Se at 2.73 to 2.74 Å and 2 Se at 2.99 to 3.00 Å."}, "r2SCAN_as_relaxed_by_sites_in_the_supercell_eV": {"72": 1.31, "192": 1.12}, "structures": {"about": "The cells are the host's measured ones. The atoms are those within 4.5 Å of the guest, in Å from it, as r²SCAN relaxed them. The saddle needn't lie beside the lowest form.", "space_group": "P6_3/mmc (194)", "conventional_cell_ang": [[3.282, 0.0, 0.0], [-1.641, 2.842, 0.0], [0.0, 0.0, 12.96]], "supercell_ang": [[13.128, 0.0, 0.0], [-6.564, 11.369, 0.0], [0.0, 0.0, 25.92]], "lowest_form": ["Zr 0.00 0.00 0.00", "Se -1.73 -1.00 1.67", "Se 1.73 1.00 -1.67", "Se 0.06 1.98 1.69", "Se -1.75 0.94 -1.69", "Se -0.06 -1.99 -1.69", "Se 1.75 -0.94 1.69", "W -0.01 1.90 -3.29", "W -1.64 0.96 3.29", "W 0.02 -1.90 3.29", "W 1.64 -0.96 -3.29", "W -1.69 -0.98 -3.35", "W 1.70 0.98 3.35", "Se -3.28 1.91 1.62", "Se -0.01 3.80 -1.62", "Se 3.28 -1.91 -1.62", "Se 0.01 -3.80 1.62", "Se -3.31 -1.91 -1.64", "Se 3.31 1.91 1.64"], "highest_saddle": ["Zr 0.00 0.00 0.00", "Se -0.35 1.38 -1.96", "Se -0.32 -1.37 2.00", "Se 1.36 -1.74 -1.61", "Se 1.37 1.70 1.65", "Se -1.90 -1.69 -1.58", "Se -1.90 1.68 1.61", "W -0.28 -0.78 -3.32", "W -0.28 0.77 3.36", "Se 2.94 1.09 -1.65", "Se 2.96 -1.11 1.71", "Se -3.57 1.10 -1.66", "Se -3.56 -1.12 1.70", "W 1.43 2.11 -3.45", "W 1.44 -2.11 3.49", "Se 1.35 3.94 -1.69"]}, "notes_on_the_results": {"doubts": ["r²SCAN's barrier changed by -0.19 eV from the smaller supercell to the larger, so it may not be converged in the cell's size. The larger has twice as many layers but is only 15% wider, so the guest is hardly more dilute along them.", "In r²SCAN, at the lowest form or the saddle, the supercell's whole layers have slid past each other by 0.3 Å, which one atom in a real crystal can't cause, so the real barrier may differ."]}, "warnings_in_any_run_including_those_set_aside": {"cutoff_below_recommended": "The cutoff of 420 eV is below the recommended 500 eV.", "lost_moment": "An atom or the cell lost its initial magnetic moment.", "changed_spin": "The magnetic moment of an atom or the cell changed by 0.1 Bohr magnetons between two SCF runs.", "changed_orbitals": "An atom's p, d or f electrons moved to other orbitals or atoms between two SCF runs.", "neb_electronic_states": "The barrier may be based on energies from two different electronic states.", "barrier_in_doubt": "The path is highest at an end point, so it has no barrier, to the accuracy of force_tolerance.", "neb_end_point": "The last end point has a residual force of 2.39 eV/Å, so the barrier from this end point is underestimated."}, "run_times": ["a first look at one charge, with several r²SCAN relaxations side by side, in our DFT code (73 atoms): 1,275 s on 16 vCPUs (AMD EPYC).", "a stretch of the search, which is many r²SCAN relaxations and elastic bands, in our DFT code, 5 runs (73 atoms): 5,040 to 7,805 s each on 16 vCPUs (AMD EPYC).", "r²SCAN single point, in our DFT code, 2 runs (73 atoms): 29 to 30 s each on 16 vCPUs (AMD EPYC).", "a stretch of the search, which is many r²SCAN relaxations and elastic bands, in our DFT code, 4 runs (193 atoms): 4,522 to 10,658 s each on 32 vCPUs (AMD EPYC, Intel Xeon).", "r²SCAN single point, at the higher cutoff and on the finer mesh, in our DFT code, 2 runs (193 atoms): 1,043 to 1,663 s each on 32 vCPUs (AMD EPYC).", "relaxations in r²SCAN and then in HSE06, in our DFT code (73 atoms): 659 s on 16 vCPUs (AMD EPYC).", "elastic bands in r²SCAN and then in HSE06, with their ends' relaxations, in our DFT code (73 atoms): 2,393 s on 16 vCPUs (Intel Xeon).", "elastic bands in r²SCAN and then in HSE06, with their ends' relaxations, in our DFT code (73 atoms): 1,738 s on 32 vCPUs (AMD EPYC).", "HSE06 single point, in our DFT code (73 atoms): 322 s on 16 vCPUs (AMD EPYC)."]}